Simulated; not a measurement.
{"formula": "AgGaTe2", "space_group": "I-42d", "property": "relaxed structure and ground state", "method": {"name": "revPBE", "program": "dft", "in_general": "The crystal is relaxed with density functional theory in a plane-wave PAW code, using revPBE, a GGA functional, with spin. DFT starts from a learned potential's guess (PET-MAD or PET-OMat) where that lies near the starting structure, and from the starting structure too where the guess goes far. A few collinear magnetic orders are tried wherever a moment survives, and the relaxation keeps the starting symmetry unless such an order lowers it. All this is at 0 K, for perfectly ordered crystals, without zero-point energy, spin–orbit coupling, a Hubbard U or long-range dispersion forces.", "caveats": ["Spin–orbit coupling, which is left out, may narrow or close this gap. In our tests on 257 tellurides, pooled over methods from PBE and r²SCAN to hybrids and G₀W₀, it took 0.2 eV off the gap in the median, and up to 0.6."]}, "values": {"volume_Å3_per_atom": 32.63, "density_g_per_cm3": 5.51, "formation_energy_eV_per_atom": -0.315, "band_gap_eV": 0.18, "least_direct_gap_eV": 0.18, "magnetic_order": "none"}, "structure": {"cell": {"a": 6.483, "c": 12.424}, "sites": [["Ag", "4a", 0, 0, 0], ["Ga", "4b", 0, 0, 0.5], ["Te", "8d", 0.2683, 0.25, 0.125]], "relaxed_in": "revPBE", "starting_structure": "a measured one from the Crystallography Open Database", "before_relaxation": {"space_group": "I-42d", "cell": {"a": 6.288, "c": 11.94}, "sites": [["Ag", "4a", 0, 0, 0], ["Ga", "4b", 0, 0, 0.5], ["Te", "8d", 0.26, 0.25, 0.125]]}}, "measured": ["Measured at an unlisted temperature: a = 6.288 Å and c = 11.940 Å (Hahn et al., Zeitschrift für anorganische und allgemeine Chemie, 1953; COD 1509354). The relaxed volume is 10.6% larger. In the measured cell, the relaxed fractional coordinates put every atom within 0.06 Å of its measured place."], "notes_on_the_results": {"notes": ["Relaxed AgGaTe₂: space group I-42d, 8 atoms in the primitive cell, 32.63 Å³ per atom, 5.51 g/cm³", "Neighbours: Ag has 4 Te at 2.84 Å [AgTe₄ tetrahedron, angles 107 to 114°]. Ga has 4 Te at 2.70 Å [GaTe₄ tetrahedron]. Te has 2 Ga at 2.70 Å and 2 Ag at 2.84 Å.", "Formation energy: −0.315 eV per atom, from fcc Ag (space group Fm-3m), α-Ga (space group Cmce) and trigonal Te (space group P3_121).", "Magnetism: no moments survive from a start with parallel spins.", "Band gap (revPBE): 0.18 eV, direct, at Γ. Spin–orbit coupling, which is left out, may narrow or close this gap. In our tests on 257 tellurides, pooled over methods from PBE and r²SCAN to hybrids and G₀W₀, it took 0.2 eV off the gap in the median, and up to 0.6."]}, "run_times": {"this_calculation": ["revPBE single point, 5 runs (8 atoms): from 3 s (75 k-points, light settings) to 8 s (6×6×6 k-mesh) on 4 vCPUs (AMD EPYC), summing to 31 s.", "revPBE relaxation (8 atoms, 75 k-points, 5 steps): 21 s on 4 vCPUs (AMD EPYC).", "revPBE single point with band energies, 3 runs (8 atoms, 5×5×5 k-mesh): from 7 s (bands at 3 k-points) to 22 s (bands at 61 k-points) on 4 vCPUs (AMD EPYC), summing to 36 s.", "Together these used 5.9 vCPU-minutes."]}}